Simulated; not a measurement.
{"formula": "Au6Bi5", "space_group": "Cmmm", "property": "orbital make-up of the electronic states", "method": {"name": "r²SCAN, with Löwdin's projections of the states", "program": "our DFT code", "known_error": "In our tests on 61 crystals, our DFT code and VASP agreed within 0.05 eV on a centre and 1 point on a share nine times in ten, but another choice of orbitals often changes a share by 10 to 60% of itself, and typically moves a centre by 0.1 eV, or by 0.3 for an early metal's d and 0.7 for a metal's p."}, "notes": ["Our DFT code projects the states on free atoms' orbitals, made orthogonal by Löwdin's method, and our own script averages over energy, so counts and shares are approximate.", "A shell's centre is the mean energy of the middle 80% of its filled states, over all its element's atoms, and its marks are the means around their 10% and 90% points. Its count includes its share of the bonds, so a formally empty shell has one too.", "Energies are from the Fermi level, and states are counted down to −12 eV, or −17 for Bi 6s and Bi 6p. A shell may have gaps between its marks, so its centre is a mean and needn't be a level. Weight in a distant band can pull a mark far out, and the centre too.", "Densities of states are of both spins, and are converged to about 5%, except beside narrow peaks and in dips. Those at the Fermi level are averaged over about 0.1 eV, so beside a steep edge they take in its tail.", "The rest of the states lies in shells that aren't named, such as most elements' outer s, or in no orbital, as between the atoms. Most metals' empty p shells aren't projected on, so their neighbours' counts and shares take in part of that weight.", "These states are calculated without spin–orbit coupling, which would split Au 5d and Bi 6p."], "values": {"filled_shells": {"Au 5d": {"electrons_per_atom": 9.7, "centre_eV": -4.62, "lower_mark_eV": -5.9, "upper_mark_eV": -3.1}, "Bi 6s": {"electrons_per_atom": 2.0, "centre_eV": -11.02, "lower_mark_eV": -12.4, "upper_mark_eV": -4.5}, "Bi 6p": {"electrons_per_atom": 3.2, "centre_eV": -3.31, "lower_mark_eV": -6.4, "upper_mark_eV": -0.5}}, "states_at_the_fermi_level_per_eV_per_atom": 0.4, "mean_states_per_eV_per_atom_in_ranges_from_the_fermi_level": {"−1.5 to 0 eV": 0.44, "−0.3 to 0 eV": 0.42, "0 to 0.3 eV": 0.41, "0 to 1.5 eV": 0.41}, "shares_at_the_fermi_level_percent": {"Bi 6p": 67, "Au 5d": 12, "Bi 6s": 2, "the rest": 19}, "states_at_the_fermi_level_per_eV_per_atom_of_its_element": {"Au 5d": 0.089, "Bi 6s": 0.019, "Bi 6p": 0.59}}, "structure": {"cell": {"a": 4.23, "b": 30.597, "c": 4.102}, "sites": [["Au", "4i", 0, 0.0435, 0], ["Au", "4i", 0, 0.3965, 0], ["Au", "4j", 0, 0.217, 0.5], ["Bi", "2c", 0.5, 0, 0.5], ["Bi", "4i", 0, 0.3018, 0], ["Bi", "4j", 0, 0.1193, 0.5]], "relaxed_in": "r²SCAN", "starting_structure": "a calculated one from the Alexandria database"}, "ground_state": {"method": "r²SCAN", "program": "our DFT code", "energy_above_hull_meV_per_atom": 52, "magnetic_order": "none"}, "notes_on_the_results": {"notes": ["Within 1.5 eV of the Fermi level the density of states, per eV and atom and averaged over about 0.1 eV, is highest (0.49) at −0.95 eV. Within 1.5 eV of the Fermi level it is lowest (0.39) at +0.35 eV."]}, "run_times": {"this_property": ["Our DFT code, r²SCAN single point with density of states (11 atoms, 9×9×9 k-mesh, 16×16×16 k-mesh for the density of states): 91 s on 16 vCPUs (AMD EPYC)."]}}